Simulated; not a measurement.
{"formula": "Y7Fe2Te2", "space_group": "Imm2", "property": "altermagnetism and spin splitting", "method": {"name": "r²SCAN", "program": "dft", "known_error": "Its classing of a given order agreed with a second analysis for all 137 antiferromagnets in our tests, so it is as sure as the calculated order and structure."}, "notes": ["The values leave out spin–orbit coupling.", "The remaining notes are on the crystal's structure and ground state.", "r²SCAN can give a metal moments that are too large, or that the real one lacks, and can choose the wrong order."], "caution": "The crystal's structure or ground state is in some doubt; see the notes after the results.", "structure": {"cell": {"a": 4.012, "b": 15.768, "c": 9.49}, "sites": [["Y", "2a", 0, 0, 0], ["Y", "4d", 0, 0.1315, 0.4084], ["Y", "4d", 0, 0.3129, 0.6214], ["Y", "4d", 0, 0.3544, 0.2545], ["Fe", "4d", 0, 0.2359, 0.9252], ["Te", "2a", 0, 0, 0.6598], ["Te", "2b", 0, 0.5, 0.7571]], "relaxed_in": "r²SCAN", "starting_structure": "a calculated one from the Alexandria database"}, "values": {"is_altermagnet": false, "largest_spin_moment_within_a_sphere_μB": 2.58}, "ground_state": {"method": "r²SCAN", "program": "dft", "energy_above_hull_meV_per_atom": 54, "magnetic_order": "antiferromagnetic", "kind_of_order_is_decided_in_this_method": false}, "notes_on_the_results": {"notes": ["In the calculated order, spins are parallel out to 4.01 Å, and opposed in all of the Fe–Fe pairs at 5.17 Å and in none at 7.44 Å. The real crystal's pattern can be another.", "It isn't an altermagnet, since a translation takes one spin's atoms to the other's, which makes the two spins' bands the same at every k-point. None of the orders that were searched is one.", "The remaining notes are on the crystal's structure and ground state.", "The magnetic order is undecided, since the lowest states are too close to rank with confidence.", "Against the structure on which the magnetic orders were first compared, the lowest one's relaxation strains the crystal by up to 1.7% and shifts atoms by up to 0.05 Å."]}}